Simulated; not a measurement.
{"formula": "Y3PS6", "space_group": "Cmc2_1", "property": "effective masses", "method": {"name": "r²SCAN without spin–orbit coupling or phonons, as the bare bands' conductivity masses, averaged over each edge's carriers at 300 K", "program": "The DFT code and BoltzTraP2 26.3.1", "known_error": "In our tests against HSE06 with spin–orbit coupling, r²SCAN's mean masses were 8% off for the electrons of 12 semiconductors and 13% off for the holes of nine, which were mostly too light."}, "notes": ["A carrier's mass is the harmonic mean over directions.", "The distance to the next band is the least at one k-point, among the states within 0.1 eV of the edge.", "Coordinates of k are in the reciprocal axes of the conventional cell.", "The remaining notes are on the crystal's structure and ground state.", "The gap in r²SCAN is typically 20 to 30% too narrow, by our tests."], "values": {"electron_mass_mₑ": 1.3, "electron_masses_by_direction_mₑ": {"along a": 0.99, "along c": 1.2, "along b": 2.5}, "electron_density_of_states_mass_mₑ": 1.2, "effective_density_of_conduction_states_at_300_K_per_cm3": 3.4e+19, "conduction_bottom_at": "Γ", "distance_to_the_next_conduction_band_eV": 0.18, "hole_mass_mₑ": 1.3, "hole_masses_by_direction_mₑ": {"along c": 0.54, "along a": 2.4, "along b": 9.0}, "hole_density_of_states_mass_mₑ": 3.0, "effective_density_of_valence_states_at_300_K_per_cm3": 1.3e+20, "valence_top_at": "near k = (0.02, 0.01, 0.32)", "distance_to_the_next_valence_band_eV": 0.11}, "structure": {"cell": {"a": 10.491, "b": 12.96, "c": 7.002}, "sites": [["Y", "4a", 0, 0.1009, 0], ["Y", "8b", 0.1876, 0.3972, 0.0666], ["P", "4a", 0, 0.3196, 0.6537], ["S", "4a", 0, 0.2792, 0.2023], ["S", "4a", 0, 0.4684, 0.8038], ["S", "8b", 0.1589, 0.2426, 0.7804], ["S", "8b", 0.1636, 0.0222, 0.2827]], "relaxed_in": "r²SCAN", "starting_structure": "a calculated one from the Alexandria database"}, "ground_state": {"method": "r²SCAN", "program": "dft", "energy_above_hull_meV_per_atom": 108, "magnetic_order": "none"}, "run_times": {"this_property": ["r²SCAN single point with band energies, 6 runs (20 atoms, 24 k-points): from 10 s (bands at 27 k-points) to 70 s (bands at 320 k-points) on 16 vCPUs (AMD EPYC), summing to 3.7 min.", "r²SCAN single point with band energies (20 atoms, 24 k-points, bands at 1 k-point): 12 s on 4 vCPUs (AMD EPYC).", "BoltzTraP2, band interpolation and Boltzmann transport (20 atoms, 6 bands, 600 irreducible k-points): 11 s on 4 vCPUs (AMD EPYC).", "Together these used 61 vCPU-minutes."]}}